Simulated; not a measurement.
{"formula": "Ba6IrPt2", "space_group": "R-3", "property": "Bader charges", "method": {"name": "r²SCAN, with Bader's analysis of the density", "program": "our DFT code", "known_error": "In our tests on over 100 crystals, our DFT code's and VASP's mean charges of an element differed by 0.01 e in the median, and by about 0.3 e at most, in perchlorates, where our DFT code's match a calculation with all the electrons."}, "notes": ["A Bader charge is not an oxidation state: in a salt it's usually smaller, and in an alloy it also counts how the atoms share the space.", "Our own script averages the atoms' charges, and gives any maximum of the density on a bond between two like atoms of a non-metal or metalloid to those atoms.", "Electrons between the atoms, as in an electride, count as an atom's unless the density has a maximum there.", "The values leave out spin–orbit coupling."], "values": {"mean_charges_e": {"Ba": 0.9, "Ir": -1.97, "Pt": -1.66}, "mean_basin_volumes_Å3": {"Ba": 43.9, "Ir": 45.9, "Pt": 43.7}, "electrons_outside_the_atoms_per_formula_unit": 0.09}, "structure": {"cell": {"a": 7.862, "c": 22.433}, "sites": [["Ba", "18f", 0.0107, 0.3123, 0.9152], ["Ir", "3a", 0, 0, 0], ["Pt", "6c", 0, 0, 0.1753]], "relaxed_in": "r²SCAN", "starting_structure": "a calculated one from the Alexandria database"}, "ground_state": {"method": "r²SCAN", "program": "our DFT code", "energy_above_hull_meV_per_atom": 60, "magnetic_order": "none"}, "notes_on_the_results": {"notes": ["The density has maxima away from the nuclei, whose 0.09 electrons per formula unit belong to no atom."]}, "run_times": {"this_property": ["Our DFT code, r²SCAN single point with Bader charges (9 atoms, 245 k-points): 10 s on 16 vCPUs (AMD EPYC)."]}}